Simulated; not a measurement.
{"series": "Films of ScRu2 (space group P6_3/mmc) with diffuse faces", "what_changes": "the face and the current's direction", "about": "These values are gathered from the members' own records, and the series may have further members that aren't given here. A pair of members is compared in the methods that have both. The methods disagree on it if two put it in opposite orders, each by more than any stated margin, and it's otherwise too close to tell if one is within that margin. Signs are counted likewise. A percentage is null where the mean size is within the margin. Agreement between methods doesn't show that they're right.", "quantities": [{"quantity": "the resistivity at 10 nm and 295 K, in µΩ cm", "methods_and_checks": ["Plane-wave PAW DFT, on perfect crystals, each at its functional's own 0 K lattice. Each film or square line is a flawless single crystal at 295 K, with the bulk's bands, and with walls that are assumed to scatter every electron diffusely. Grain boundaries, liners, surface states and confinement are left out, so the narrowest widths only show that model's limit. It's solved in the relaxation-time approximation, in which each state takes the transport time of the nearest patch of the Fermi surface in the bulk's full Boltzmann solution for scattering by phonons. A mean is over 192 evenly spread orientations, as for long grains in series. This model passed its lab check on elemental metals' films. With diffuse faces the main method differed from 16 measured rises in resistivity of thin single-crystal films, of 6 elemental metals and nearly all from one laboratory, by 39% on average (12 too low), where our limit for passing is 50%, and gave about half of the one magnet's. It differed from 12 less certain values by a factor of 1.5 on average. An earlier study of this model missed a stricter limit on more films. Lines are unchecked. No compound has a firm check. The indices count a conventional cell whose a, b and c are 5.09, 5.09 and 8.61 Å."], "members": [{"member": "(0001), with the current along [11-20]", "r²SCAN": 79.5, "PBEsol": 73.8, "RPBE": 87.6, "r²SCAN with spin–orbit coupling": 91.3}, {"member": "(0001), with the current at right angles to [11-20]", "r²SCAN": 79.5, "PBEsol": 73.8, "RPBE": 87.6, "r²SCAN with spin–orbit coupling": 91.3}, {"member": "(10-10), with the current along [-12-10]", "r²SCAN": 80.7, "PBEsol": 74.8, "RPBE": 88.7, "r²SCAN with spin–orbit coupling": 92.5}, {"member": "(10-10), with the current at right angles to [-12-10]", "r²SCAN": 47.1, "PBEsol": 41.2, "RPBE": 48.6, "r²SCAN with spin–orbit coupling": 52.0}, {"member": "(11-20), with the current along [0001]", "r²SCAN": 47.1, "PBEsol": 41.2, "RPBE": 48.7, "r²SCAN with spin–orbit coupling": 52.1}, {"member": "(11-20), with the current at right angles to [0001]", "r²SCAN": 81.5, "PBEsol": 75.7, "RPBE": 89.6, "r²SCAN with spin–orbit coupling": 93.3}, {"member": "(10-11), with the current along [-12-10]", "r²SCAN": 80.9, "PBEsol": 75.0, "RPBE": 88.9, "r²SCAN with spin–orbit coupling": 92.7}, {"member": "(10-11), with the current at right angles to [-12-10]", "r²SCAN": 55.3, "PBEsol": 49.5, "RPBE": 58.4, "r²SCAN with spin–orbit coupling": 61.7}], "agreement": {"margin": 0.7, "all methods": {"on_each_member's_sign": {"agree": 8, "disagree": 0}, "on_each_pair's_order": {"agree": 24, "disagree": 0, "too_close_to_tell": 4}}, "PBEsol against r²SCAN": {"on_each_member's_sign": {"agree": 8, "disagree": 0}, "on_each_pair's_order": {"agree": 24, "disagree": 0, "too_close_to_tell": 4}, "mean_difference": -5.83, "mean_absolute_difference_as_percent_of_the_mean_size": 8.4, "mean_absolute_difference_in_changes_between_members_as_percent_of_their_mean_size": 0.6}, "RPBE against r²SCAN": {"on_each_member's_sign": {"agree": 8, "disagree": 0}, "on_each_pair's_order": {"agree": 24, "disagree": 0, "too_close_to_tell": 4}, "mean_difference": 5.81, "mean_absolute_difference_as_percent_of_the_mean_size": 8.4, "mean_absolute_difference_in_changes_between_members_as_percent_of_their_mean_size": 19.3}, "r²SCAN with spin–orbit coupling against r²SCAN": {"on_each_member's_sign": {"agree": 8, "disagree": 0}, "on_each_pair's_order": {"agree": 24, "disagree": 0, "too_close_to_tell": 4}, "mean_difference": 9.41, "mean_absolute_difference_as_percent_of_the_mean_size": 13.7, "mean_absolute_difference_in_changes_between_members_as_percent_of_their_mean_size": 20.3}}}]}